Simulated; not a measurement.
{"formula": "Li2HgRhF8", "space_group": "Cmmm", "property": "band gap", "method": {"name": "HSE06, without phonons or spin–orbit coupling", "program": "dft", "known_error": "In our one test on a magnet of a 4d or 5d metal HSE06's gap was about 2 eV wider than the measured one, and in 44 magnetic insulators of 3d metals it missed by 0.7 eV on average."}, "notes": ["Whether the gap is direct is judged in the zone of the magnetic cell, which is twice as large as the crystal's primitive cell and folds its bands.", "Spin–orbit coupling, which is left out, may change this gap.", "An atomic sphere holds only a third to three quarters of a 4d or 5d ion's spin.", "The remaining notes are on the crystal's structure and ground state.", "The magnetic orders were compared without spin–orbit coupling, which is strong on Rh, and can change which is lowest.", "r²SCAN can choose the wrong magnetic order, or give one to a crystal that really has none."], "caution": "The crystal's structure or ground state is in some doubt; see the notes after the results.", "structure": {"cell": {"a": 6.495, "b": 6.609, "c": 6.918}, "sites": [["Li", "4k", 0, 0, 0.2376], ["Hg", "2b", 0.5, 0, 0], ["Rh", "2c", 0.5, 0, 0.5], ["F", "4i", 0, 0.1852, 0], ["F", "4j", 0, 0.2144, 0.5], ["F", "8o", 0.2939, 0, 0.2982]], "relaxed_in": "r²SCAN", "starting_structure": "a calculated one from the Alexandria database"}, "values": {"band_gap_eV": 2.03, "gap_type": "direct", "least_direct_gap_eV": 2.03, "band_gap_with_spin_orbit_eV": null, "sizes_of_the_largest_moments_within_atomic_spheres_μB": {"Rh": 0.6}}, "ground_state": {"method": "r²SCAN", "program": "dft", "energy_above_hull_meV_per_atom": 42, "band_gap_eV": 0.49, "band_gap_with_spin_orbit_eV": 0.45, "magnetic_order": "antiferromagnetic", "kind_of_order_is_decided_in_this_method": false}, "notes_on_the_results": {"notes": ["HSE06 with spin–orbit coupling isn't set up here for magnets. The change that the coupling makes in r²SCAN would leave a gap of 1.99 eV, but what it does to this partly filled shell there needn't hold in HSE06.", "The remaining notes are on the crystal's structure and ground state.", "The magnetic order is undecided, since the lowest states are too close to rank with confidence.", "The gap depends on the order: in r²SCAN and on the same k-points, another state, with a net moment of 1.0 μB per formula unit, has a gap that is 0.15 eV narrower."]}, "run_times": {"this_property": ["HSE06 single point with band energies (24 atoms, 32 k-points, bands at 4 k-points, spin-polarised): 76 s on 16 vCPUs (Intel Xeon)."]}}